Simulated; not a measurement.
{"formula": "Ca2Rh2Zn3Ga", "space_group": "Cm", "property": "orbital make-up of the electronic states", "method": {"name": "r²SCAN, with Löwdin's projections of the states", "program": "our DFT code", "known_error": "In our tests on 61 crystals, our DFT code and VASP agreed within 0.05 eV on a centre and 1 point on a share nine times in ten, but another choice of orbitals often changes a share by 10 to 60% of itself, and typically moves a centre by 0.1 eV, or by 0.3 for an early metal's d and 0.7 for a metal's p."}, "notes": ["Our DFT code projects the states on free atoms' orbitals, made orthogonal by Löwdin's method, and our own script averages over energy, so counts and shares are approximate.", "A shell's centre is the mean energy of the middle 80% of its filled states, over all its element's atoms, and its marks are the means around their 10% and 90% points. Its count includes its share of the bonds, so a formally empty shell has one too.", "In our tests against measurement (in arXiv:1505.05245 and arXiv:2007.11150), r²SCAN put the d states of Zn and Cd 1.6 to 3.2 eV too high.", "Energies are from the Fermi level, and states are counted down to −12 eV, or −17 for Zn 3d, Ga 4s and Ga 4p. A shell may have gaps between its marks, so its centre is a mean and needn't be a level. Weight in a distant band can pull a mark far out, and the centre too.", "Densities of states are of both spins, and are converged to about 5%, except beside narrow peaks and in dips. Those at the Fermi level are averaged over about 0.1 eV, so beside a steep edge they take in its tail.", "The rest of the states lies in shells that aren't named, such as most elements' outer s, or in no orbital, as between the atoms. Most metals' empty p shells aren't projected on, so their neighbours' counts and shares take in part of that weight.", "The empty d shell of Ca is projected on for the shares, and not for the counts.", "The d shell of Ca is wide enough to take in part of the neighbours' states, so its weight at the Fermi level can be too high."], "structure": {"cell": {"a": 10.529, "b": 4.164, "c": 6.83, "beta": 92.5}, "sites": [["Ca", "2a", 0, 0, 0], ["Ca", "2a", 0.1267, 0, 0.4978], ["Rh", "2a", 0.2827, 0, 0.9591], ["Rh", "2a", 0.8417, 0, 0.54], ["Zn", "2a", 0.3855, 0, 0.3108], ["Zn", "2a", 0.4407, 0, 0.6847], ["Zn", "2a", 0.7408, 0, 0.1939], ["Ga", "2a", 0.6933, 0, 0.8144]], "relaxed_in": "r²SCAN", "starting_structure": "a calculated one from the Open Quantum Materials Database"}, "values": {"filled_shells": {"Rh 4d": {"electrons_per_atom": 8.8, "centre_eV": -2.26, "lower_mark_eV": -4.0, "upper_mark_eV": -1.1}, "Zn 3d": {"electrons_per_atom": 10.0, "centre_eV": -7.27, "lower_mark_eV": -7.6, "upper_mark_eV": -6.9}, "Ga 4s": {"electrons_per_atom": 1.5, "centre_eV": -6.56, "lower_mark_eV": -8.3, "upper_mark_eV": -1.7}, "Ga 4p": {"electrons_per_atom": 2.7, "centre_eV": -2.84, "lower_mark_eV": -5.5, "upper_mark_eV": -0.5}}, "states_at_the_fermi_level_per_eV_per_atom": 0.34, "mean_states_per_eV_per_atom_in_ranges_from_the_fermi_level": {"−1.5 to 0 eV": 0.54, "−0.3 to 0 eV": 0.38, "0 to 0.3 eV": 0.37, "0 to 1.5 eV": 0.49}, "shares_at_the_fermi_level_percent": {"Rh 4d": 25, "Ca 3d": 19, "Ga 4p": 16, "Ga 4s": 2, "Zn 3d": 1, "the rest": 36}, "states_at_the_fermi_level_per_eV_per_atom_of_its_element": {"Ca 3d": 0.26, "Rh 4d": 0.34, "Zn 3d": 0.008, "Ga 4s": 0.063, "Ga 4p": 0.43}}, "ground_state": {"method": "r²SCAN", "program": "our DFT code", "energy_above_hull_meV_per_atom": 47, "magnetic_order": "none"}, "notes_on_the_results": {"notes": ["Within 1.5 eV of the Fermi level the density of states, per eV and atom and averaged over about 0.1 eV, is highest (0.89) at −1.40 eV. Within 1.5 eV of the Fermi level it is lowest (0.33) at +0.05 eV."]}, "run_times": {"this_property": ["Our DFT code, r²SCAN single point with density of states, 2 runs (8 atoms, 405 k-points, 2,890-point k-mesh for the density of states): 78 to 85 s each on 16 vCPUs (AMD EPYC).", "Of these, the runs added for the analysis of the shells (methods run: r²SCAN) used 21 vCPU-minutes.", "Of these, the runs added for the analysis of the Fermi level (methods run: r²SCAN) used 23 vCPU-minutes.", "A calculation may also rest on runs that weren't added for it."]}}